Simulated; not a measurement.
{"subject": "Diffusion of one C adatom on Pd(111)", "series": ["Adatoms on Pd(111), in which the adatom changes", "C adatoms on metals' close-packed faces, in which the substrate's metal changes"], "substrate": "The cell has Pd₆₄ and one adatom, in 10.96 × 10.96 Å at 60°, and is 22.1 Å high. It was cut from the fcc crystal (a = 3.875 Å in PBEsol), with close-packed rows along x, and its lowest 32 atoms are held. The clean slab was relaxed in each semilocal method, also from one random shake, which found nothing lower by over 0.02 eV. No other reconstruction was tried, whatever the real face does.", "method": {"PBEsol": "Plane-wave PAW in the DFT code, with a cutoff of 420 eV (the middle of a smooth one), 3 × 3 k-points centred on Γ, Gaussian smearing of 0.15 eV extrapolated to zero, and a dipole correction. Sites and saddles were run without spin, unless a test of each found a lower magnetic state. Each site and saddle is converged to 0.03 eV/Å on DFT's own forces, and each saddle's DFT curvature along its path is negative or nearly zero, unless a doubt says otherwise. Forces had an SCF tolerance of 1e-6 eV an atom, which is looser than the default. Each energy had the default, and the program's search for lower electronic states. In a magnetic slab that search keeps the order of the slab's moments.", "r²SCAN+rVV10": "Converged in the same way at its own lattice constant (+0.4%), with a cutoff of 450 eV. Its points began at PBEsol's, and it had no search of its own for other sites or paths.", "RPBE": "Converged in the same way at its own lattice constant (+2.7%), with a cutoff of 420 eV. Its points began at PBEsol's, and it had no search of its own for other sites or paths.", "search": "The learned potential PET-MAD-S v1.6.0 and then PET-OMAD-S v1.0.0, corrected to this case's 11 PBEsol points, proposed the structures. From 6 unlike places it found 2 sites and traced 1 path between sites. Exchange with the surface's atoms isn't covered. Every energy here is DFT's, but which sites a saddle joins, and the stability of each point in other directions, rest on that corrected potential.", "left_out": "The energies have no zero-point or thermal part, and no spin–orbit coupling. The cell is neutral, and the surface has no defects but those named."}, "known_errors": ["Against 87 measured barriers on flat faces, mostly of metals, r²SCAN+rVV10's median error is 26% (0.08 eV), more often too high than too low, which misses our mark of 20%. Between cases that share an adatom or a substrate and differ by over 0.1 eV, it has the right order in 169 of 186 pairs, with a mean error of 47% of the mean difference. The measurements have errors too, and those of different laboratories sometimes differ severalfold. On the 67 that all three have, the median errors are 25% in r²SCAN+rVV10, 26% in PBEsol and 19% in RPBE.", "Against 26 measured adsorption energies of metal atoms, nearly all on metals, r²SCAN+rVV10's median error is 26% (0.53 eV; always guessing the measured median gives 15%), and it binds too strongly in 21. That misses our mark of 10%.", "A harder search from other starts, begun on another potential, was made for 24 random cases of this sort. It changed none of 31 barriers by over 0.03 eV, and 2 more had a value in only one of the searches. Rearranged structures are only met by chance, and it met one over 0.1 eV below the usual search's lowest in 1 of those cases. In one its lowest site was 1.6 eV (20%) higher.", "In 15 random cases on flat metals, two more layers with a finer k-mesh and more vacuum changed barriers by a mean of 0.01 eV (2% of their mean size) and at most 0.03 eV, and adsorption energies by a mean of 0.04 eV (1% or less of their mean size) and at most 0.14 eV. In 1 case the larger cell gave no barrier. In one more the two cells' lowest sites were unlike structures, 2.8 eV apart.", "In 11 random cases on flat metals, a wider cell changed barriers by a mean of 0.01 eV (3% of their mean size) and at most 0.07 eV, and adsorption energies by a mean of 0.04 eV (1% of their mean size) and at most 0.11 eV. In one more the two cells' lowest sites were unlike structures, 1.1 eV apart."], "meanings": "An adsorption energy is from the clean slab and the free atom, and is negative where the atom binds. A barrier for hopping is the highest saddle on the lowest route that was found from the adatom's lowest site to a copy of it, less that site's energy. A structure counts as rearranged, and not as a site, if an atom of the slab has left its place, or if the adatom lies over 2 Å below where it would touch the slab from above (by covalent radii).", "doubts": ["Some of these results are doubtful; see the notes after them."], "energies_eV": {"barrier for hopping, in the easiest direction": {"PBEsol": 0.65, "r²SCAN+rVV10": 0.645, "RPBE": 0.601}, "adsorption energy": {"PBEsol": -7.68, "r²SCAN+rVV10": -6.939, "RPBE": -6.661}}, "agreement_between_methods": ["The barrier for hopping spans 0.049 eV among these 3 methods, or 8% of their mean size.", "The adsorption energy spans 1.019 eV among these 3 methods, or 14% of their mean size.", "They agree on the sign of each energy that more than one of them gives."], "rates_per_second": {"about": "At 25, 100, 250 and 400 °C, for crossing one copy of that saddle from the site that its barrier counts from, by transition-state theory with no tunnelling or recrossing. Every method takes PBEsol's prefactors, which treat the adatom alone, on a held slab, as a quantum harmonic oscillator. The prefactors haven't been checked against measurements, and an error of 0.1 eV in a barrier changes a rate 49-fold at 25 °C and 5.6-fold at 400 °C.", "hopping, in the easiest direction": {"prefactor": "1.6e13, 1.5e13, 1.5e13, 1.5e13 (from vibrations of 14.5, 17.8 and 17.8 THz at the site, and 13.0 and 24.8 THz across the saddle)", "PBEsol": "1.6e2, 2.5e4, 8.0e6, 2.0e8", "r²SCAN+rVV10": "2.0e2, 2.9e4, 9.0e6, 2.2e8", "RPBE": "1.1e3, 1.2e5, 2.4e7, 4.6e8", "fastest_over_slowest": "6.7, 4.6, 3, 2.3"}}, "routes_in_PBEsol": {"barrier for hopping, in the easiest direction": "Routes of this height span the whole plane. On the corrected potential one of them has 2 moves, of 1.6 and 1.6 Å, and advances by (-1.4, -2.4) Å."}, "sites_and_saddles_in_PBEsol": {"lowest site": {"place": "an hcp hollow (above an atom of the second layer)", "nearest_neighbours_A": "3 Pd at 1.86", "height_over_the_clean_slab's_outermost_atom_A": 0.91, "most_displaced_atom_of_the_slab": "Pd, by 0.12 Å", "adatom's_Bader_charge_e": -0.21, "adatom's_Hirshfeld_moment_muB": 0.0, "change_in_the_work_function_eV": 0.06, "atoms_around_the_adatom_A": "C 0.00 0.00 0.00; Pd 0.00 -1.66 -0.83; Pd 1.44 0.83 -0.83; Pd -1.44 0.83 -0.83; Pd 0.00 0.00 -3.13; Pd 0.00 3.22 -0.92; Pd -2.78 -1.61 -0.92; Pd 2.79 -1.61 -0.92; Pd 2.74 0.00 -3.14; Pd -1.37 2.37 -3.14; Pd 1.37 2.37 -3.14; Pd -2.74 0.00 -3.14; Pd 1.37 -2.37 -3.14; Pd -1.37 -2.37 -3.14"}, "saddle of the hop": {"energy_over_the_lowest_site_eV": 0.65, "place": "a bridge", "nearest_neighbours_A": "2 Pd at 1.81", "height_over_the_clean_slab's_outermost_atom_A": 0.78, "most_displaced_atom_of_the_slab": "Pd, by 0.27 Å", "adatom's_Bader_charge_e": -0.25, "adatom's_Hirshfeld_moment_muB": 0.0, "change_in_the_work_function_eV": 0.05, "adatom's_rough_share_of_the_motion_along_the_path": 0.82, "atoms_around_the_adatom_A": "C 0.00 0.00 0.00; Pd 1.64 -0.01 -0.77; Pd -1.64 -0.01 -0.77; Pd 0.00 2.17 -0.63; Pd 0.00 -2.19 -0.64; Pd 0.00 -0.79 -2.99; Pd 1.38 1.57 -3.01; Pd -1.38 1.57 -3.01; Pd -2.81 2.41 -0.78; Pd 2.81 2.41 -0.78; Pd -2.81 -2.43 -0.79; Pd 2.81 -2.43 -0.79; Pd 2.76 -0.82 -3.03; Pd -2.76 -0.82 -3.03"}, "other site 1": {"energy_over_the_lowest_site_eV": 0.015, "place": "an fcc hollow (above no atom of the second layer)", "nearest_neighbours_A": "3 Pd at 1.85", "height_over_the_clean_slab's_outermost_atom_A": 0.84, "most_displaced_atom_of_the_slab": "Pd, by 0.15 Å", "adatom's_Bader_charge_e": -0.2, "adatom's_Hirshfeld_moment_muB": 0.0, "change_in_the_work_function_eV": 0.05, "atoms_around_the_adatom_A": "C 0.00 0.00 0.00; Pd 1.47 -0.85 -0.73; Pd -1.47 -0.85 -0.73; Pd 0.00 1.70 -0.73; Pd 0.00 -3.21 -0.84; Pd 2.78 1.61 -0.84; Pd -2.78 1.61 -0.84; Pd 0.00 -1.58 -3.05; Pd 1.37 0.79 -3.05; Pd -1.37 0.79 -3.05"}}, "clean_surface": {"work_function_eV": {"PBEsol": 5.4, "r²SCAN+rVV10": 5.29, "RPBE": 5.04}, "top_layer's_d_band_centre_from_the_Fermi_level_eV": {"PBEsol": {"Pd": -1.79}}, "largest_Hirshfeld_moment_of_an_atom_muB": {"PBEsol": 0.0, "r²SCAN+rVV10": 0.5, "RPBE": 0.41}}, "free_atom": {"moment_muB": {"PBEsol": 2.0, "r²SCAN+rVV10": 2.0, "RPBE": 2.0}}, "notes_on_the_results": {"doubts": ["For the lowest site, saddle of the hop and other site 1, the program warned in RPBE that it couldn't confirm the electronic state as the lowest.", "The clean slab is magnetic in r²SCAN+rVV10 (up to 0.50 μB on an atom) and RPBE (up to 0.41 μB on an atom), but not in PBEsol. That magnetism may be an error of the functional, which its values then carry."]}, "run_times": ["r²SCAN+rVV10 relaxation of a bulk metal in the DFT code (1 atoms): 9 s on 8 vCPUs (AMD EPYC).", "r²SCAN+rVV10 relaxation of a clean slab (64 atoms): 696 s on 16 vCPUs (AMD EPYC).", "PBEsol relaxation of a bulk metal in the DFT code (1 atoms): 7 s on 8 vCPUs (AMD EPYC).", "PBEsol relaxation of a clean slab, 2 runs (64 atoms): 76 to 222 s each on 16 vCPUs (AMD EPYC).", "search for sites and paths on the learned potential PET-MAD-S v1.6.0 (65 atoms): 121 s on 8 vCPUs (AMD EPYC).", "PBEsol single points that steer the search in the DFT code, 2 runs (65 atoms): 57 to 122 s each on 16 vCPUs (Intel Xeon).", "search for sites and paths on the learned potential PET-OMAD-S v1.0.0, corrected to the DFT points so far, 2 runs (65 atoms): 116 to 123 s each on 8 vCPUs (AMD EPYC, Intel Xeon).", "PBEsol points that settle a minimum, and its search for lower states, in the DFT code, 2 runs (65 atoms): 214 to 259 s each on 16 vCPUs (AMD EPYC).", "PBEsol points that settle a saddle, and its search for lower states, in the DFT code (65 atoms): 349 s on 16 vCPUs (AMD EPYC).", "PBEsol single point of a clean slab, with the search for lower states, in the DFT code (64 atoms): 229 s on 16 vCPUs (AMD EPYC).", "PBEsol states of a free atom in the DFT code (1 atoms): 39 s on 8 vCPUs (AMD EPYC).", "PBEsol single points for the adatom's vibrations in the DFT code, 2 runs (65 atoms): 133 to 134 s each on 16 vCPUs (AMD EPYC).", "r²SCAN+rVV10 single point of a clean slab, with the search for lower states, in the DFT code (64 atoms): 250 s on 16 vCPUs (AMD EPYC).", "r²SCAN+rVV10 states of a free atom in the DFT code (1 atoms): 32 s on 8 vCPUs (AMD EPYC).", "r²SCAN+rVV10 points that settle a minimum, and its search for lower states, in the DFT code, 2 runs (65 atoms): 746 to 899 s each on 16 vCPUs (Intel Xeon).", "r²SCAN+rVV10 points that settle a saddle, and its search for lower states, in the DFT code (65 atoms): 773 s on 16 vCPUs (AMD EPYC).", "RPBE relaxation of a bulk metal in the DFT code (1 atoms): 12 s on 8 vCPUs (AMD EPYC).", "RPBE relaxation of a clean slab, 2 runs (64 atoms): 30 to 203 s each on 16 vCPUs (AMD EPYC).", "RPBE single point of a clean slab, with the search for lower states, in the DFT code (64 atoms): 193 s on 16 vCPUs (AMD EPYC).", "RPBE states of a free atom in the DFT code (1 atoms): 84 s on 8 vCPUs (AMD EPYC 9755).", "RPBE points that settle a minimum, and its search for lower states, in the DFT code, 2 runs (65 atoms): 637 to 740 s each on 16 vCPUs (AMD EPYC, Intel Xeon).", "RPBE points that settle a saddle, and its search for lower states, in the DFT code (65 atoms): 1,248 s on 16 vCPUs (Intel Xeon)."]}